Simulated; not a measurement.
{"formula": "Na2MgCl4", "space_group": "Pbam", "property": "band gap under pressure", "method": {"name": "r²SCAN, from cells of slightly less and more volume with the shape and atoms relaxed, at 0 K", "program": "dft", "known_error": "In our tests of r²SCAN on nine mostly stiff crystals without moments, the gap's dE/d ln V was on average 1.0 eV from the measured one and its dE/dP 7 meV per GPa, though a soft crystal's error per GPa can be many times that."}, "notes": ["The remaining notes are on the crystal's structure and ground state.", "The gap of a halide in r²SCAN is typically 25 to 35% too narrow, by our tests."], "caution": "The crystal's structure or ground state is in some doubt; see the notes after the results.", "structure": {"cell": {"a": 6.88, "b": 11.881, "c": 3.799}, "sites": [["Na", "4g", 0.0838, 0.3193, 0], ["Mg", "2b", 0, 0, 0.5], ["Cl", "4g", 0.2373, 0.0443, 0], ["Cl", "4h", 0.1218, 0.8046, 0.5]], "relaxed_in": "r²SCAN", "starting_structure": "a calculated one from the Materials Project"}, "values": {"gap_slope_with_pressure_meV_per_GPa": 124, "gap_slope_with_log_volume_eV": -3.7, "least_direct_gap_slope_with_log_volume_eV": -3.76, "hydrostatic_bulk_modulus_GPa": 29.9}, "ground_state": {"method": "r²SCAN", "program": "dft", "energy_above_hull_meV_per_atom": 8, "band_gap_eV": 5.8, "magnetic_order": "none"}, "notes_on_the_results": {"notes": ["With 2% less and more volume (steps of 0.02 in ln V), and the shape and atoms relaxed, the pressure changes by +0.63 and −0.57 GPa, which is a bulk modulus of 29.9 GPa. Each 1% of volume changes a by 0.30%, b by 0.41% and c by 0.29%.", "The r²SCAN gap changes by +75 meV when squeezed and by −73 meV when stretched, so dE/d ln V is −3.70 eV and dE/dP is 123.8 meV per GPa.", "The least direct gap changes by +75 meV when squeezed and by −76 meV when stretched, so its dE/d ln V is −3.76 eV and its dE/dP is 125.6 meV per GPa.", "The remaining notes are on the crystal's structure and ground state.", "Learned potentials relaxed some other structures of this formula and put them higher, and DFT didn't calculate them, so one may still be lower."]}, "run_times": {"this_property": ["r²SCAN relaxation in a fixed cell, 6 runs (14 atoms, 120 k-points): from 11 s (1 step) to 16 s (4 steps) on 16 vCPUs (AMD EPYC), summing to 73 s.", "r²SCAN single point with band energies, 3 runs (14 atoms, 30 k-points): from 16 s to 17 s (both of those: bands at 41 k-points) on 4 vCPUs (AMD EPYC), summing to 50 s.", "Together these used 23 vCPU-minutes."]}}